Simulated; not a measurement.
{"film": "amorphous InGaZnO₄", "defect": "one H in an oxygen vacancy", "method": "Plane-wave PAW DFT in VASP 6.6.1, with the potentials In_d, Ga_d_GW, Zn, O and H, at 450 eV, in a periodic amorphous cell of about 72 metal atoms, made self-consistent at the one k-point (¼, ¼, ¼). Each run begins with a rough one in PBEsol, which in a charged cell gives a BRMIX warning, as it starts from neutral atoms. Every run is a single point at a structure that r²SCAN relaxed in our DFT code, in a cell that a learned potential had quenched. A defect's structure is a minimum from a search about one site. It needn't be the lowest there, nor its charge the stable one. The cell has one defect for about 100 O, and a uniform background cancels any charge. Its O are matched to the perfect film's by the least movement, which also names any vacant site, and a distance from the defect is from the nearest of that site and its H. r²SCAN and LAK are meta-GGAs, and HSE06 is a screened hybrid. A quadrupole coupling, as NMR sees it, is C_Q = eQV_zz/h, where V_zz is the largest principal value in size of the electric field gradient at the nucleus, with the atoms at rest and no spin. η is that tensor's asymmetry, from 0 to 1, and near 1 the sign of C_Q means little. Q is 2.85783 for ²H, −25.58 for ¹⁷O, 772 for ¹¹⁵In, 107 for ⁷¹Ga and 122 for ⁶⁷Zn, in mb (Pyykkö, Mol. Phys. 116, 1328, 2018), the last good to 8%. The cores are frozen, so their polarisation is left out. The atoms described are any H, any hydroxyl's O, the nearest metal to any H on metal and, where electrons are trapped, the nearby metal or pair of metals whose spheres gain most s electrons in r²SCAN. Beside an H, those must also match the metals that hold the electrons in our DFT code. If that leaves no O or no metal, the most changed one is added, which is that within 4 Å whose 1s level the defect moves most, up or down. In, Ga and Zn count as bonded to O within 2.65, 2.35 and 2.5 Å, and to H within 2.45, 2.2 and 2.25, and H to O within 1.3.", "film's_making": "The film is modelled by 8 cubic, periodic and stoichiometric cells of 168 atoms, with no surface and no hydrogen of their own. A learned potential cooled each from a melt, at 10 K/ps from 1,900 to 700 K, at no pressure. r²SCAN relaxed the cells to zero pressure, though a cube keeps a shear stress of about 1 GPa, and aged them: it put a vacancy (neutral, and +2) or a proton at each O, or a hydride beside each metal atom, relaxed, undid that and relaxed again, and kept any form that was over 0.04 eV lower with no O–O or metal–metal bond. A wider search can still find lower ones. A sputtered or ALD film isn't made so, and its structure may differ.", "known_errors": "Against PySCF's r²SCAN with all electrons in 11 small molecules, the gradients at In, Ga and Zn were on average 10 to 12% too small with the usual potentials, and 2 to 4% with semicore ones, which free the next s and p shells. With either they were about 4% too small at O, and 3% too large at H. In four cells of amorphous InGaZnO₄, semicore potentials raised In's by 10%, Ga's by 9% and Zn's by 4%. No value here is corrected for that. In five defects' cells with the usual potentials, a cutoff of 600 eV or four k-points moved an element's in r²SCAN by under 1% on average. No larger cell was tried, and no second code has repeated a film.", "lab_check": "Against seven measured couplings of Zn, Ga and O in crystalline oxides and hydroxides, r²SCAN's median miss was 20%, which misses our bar of 15%, LAK's 20% and HSE06's 18%. r²SCAN's were 20 to 26% too small at three Ga, 43% at the one Zn, and up to 17% too large at three O. With semicore potentials, which we tried afterwards, its median miss was 18%. We found none at In or H, or in a film.", "series": "Quadrupole couplings: single H atoms in oxygen vacancies in amorphous InGaZnO₄", "cell": {"name": "cell 1, site 97, from a still later search", "atoms_with_no_defect": "In24 Ga24 Zn24 O96", "side_Å": 12.93, "film's_density_g/cm³": 5.84}, "charge": "−1", "hydrogen_is": "H on metal", "metals_about_the_vacant_site_in_the_perfect_film": "InGa2Zn", "atoms_within_4_Å_of_the_defect_or_described_below,_by_their_numbers_in_this_cell,_xyz_in_Å": "the vacant site: -0.21 -0.57 0.60; H 167: 0.00 0.00 0.00; Ga 30: 1.37 -0.91 -0.38; Zn 66: -0.84 1.15 1.01; O 152: -1.93 -0.22 1.79; In 6: -1.70 -1.41 -1.18; O 104: 0.29 -1.83 -1.70; O 74: 2.44 -0.07 1.00; O 128: 1.54 -2.56 0.49; O 90: 0.75 1.90 2.03; O 80: 2.32 0.09 -1.73; Ga 45: 1.66 0.38 2.64; O 142: -1.59 0.26 -2.47; O 149: 0.82 2.76 -0.71; O 103: -1.40 -3.21 -0.06; Ga 32: -1.27 -0.83 3.46; O 134: 0.60 -0.72 3.63; O 148: -2.02 2.44 0.28; Ga 26: 1.77 1.84 -2.03; O 141: -3.51 -0.82 -0.38; Zn 57: 0.39 -3.87 -0.30; O 146: -1.42 -2.65 3.16; Ga 28: -3.74 -0.64 1.52; Ga 33: -0.98 3.43 -0.84; Ga 37: -0.40 0.34 -3.87; In 20: 2.17 3.21 0.89; In 21: -3.09 0.95 4.29", "about_this_form": ["A wider search in r²SCAN has since found a lower form at this site and charge.", "In r²SCAN this form's highest filled level lies over the conduction edge or within 0.3 eV of it, so in a larger cell the band may take its electrons.", "The perfect film here is a lower form of the cell, to which the search for this defect led.", "Its H is bonded as at charge +1, and metals nearby trap the two further electrons. Except in Ga-rich films with no In, such forms nearly always lie over their site's form at +1 in HSE06, even with the Fermi level at the conduction edge.", "The film doesn't go back once this defect is undone, so its changes include a lasting rearrangement."], "nuclei": [{"nucleus": "²H of atom 167", "is": "an H on metal", "neighbours_(and_how_many_O_each_metal_has)": "Ga at 1.68 Å (4 O), Zn at 1.75 Å (3 O); nearest O at 2.52 and 2.63 Å", "C_Q_MHz": {"r²SCAN": 0.077, "LAK": 0.079, "HSE06": 0.08}, "η": {"r²SCAN": 0.23, "LAK": 0.24, "HSE06": 0.23}}, {"nucleus": "¹⁷O of atom 146", "is": "the most changed O within 4 Å", "neighbours_(and_how_many_O_each_metal_has)": "Ga at 1.85 Å (3 O), Zn at 1.87 Å (4 O), In at 2.05 Å (5 O)", "from_the_defect_Å": 3.52, "in_the_perfect_film": "Ga at 1.80 Å (4 O), Zn at 1.91 Å (4 O), In at 2.08 Å (5 O)", "moved_from_there_Å": 0.51, "in_the_perfect_film_in_r²SCAN": {"C_Q_MHz": 5.26, "η": 0.93}, "C_Q_MHz": {"r²SCAN": 4.54, "LAK": 4.13, "HSE06": 4.77}, "η": {"r²SCAN": 0.89, "LAK": 0.9, "HSE06": 0.9}}, {"nucleus": "⁷¹Ga of atom 30", "is": "the nearest metal to an H on metal", "neighbours": "O at 1.88, 1.93, 1.93 and 1.94 Å; H at 1.68 Å; nearest metal Ga at 3.05 Å", "from_the_defect_Å": 1.68, "in_the_perfect_film": "O at 1.90, 1.92, 1.93, 2.04, 2.11 and 2.21 Å; nearest metal Ga at 2.93 Å", "moved_from_there_Å": 0.27, "in_the_perfect_film_in_r²SCAN": {"C_Q_MHz": 25.0, "η": 0.53}, "C_Q_MHz": {"r²SCAN": 16.3, "LAK": 16.2, "HSE06": 17.0}, "η": {"r²SCAN": 0.02, "LAK": 0.02, "HSE06": 0.03}}, {"nucleus": "¹¹⁵In of atom 21", "is": "a metal with a share of the trapped electrons", "neighbours": "O at 2.15, 2.19, 2.22 and 2.33 Å; nearest metal Ga at 2.68 Å", "from_the_defect_Å": 4.92, "in_the_perfect_film": "O at 2.10, 2.11, 2.15, 2.16 and 2.20 Å; nearest metal Ga at 3.01 Å", "moved_from_there_Å": 0.27, "s_electrons_gained_in_r²SCAN": 0.13, "in_the_perfect_film_in_r²SCAN": {"C_Q_MHz": 273, "η": 0.38}, "C_Q_MHz": {"r²SCAN": 162, "LAK": 172, "HSE06": 179}, "η": {"r²SCAN": 0.76, "LAK": 0.64, "HSE06": 0.71}}, {"nucleus": "⁷¹Ga of atom 32", "is": "a metal with a share of the trapped electrons", "neighbours": "O at 1.85, 1.87 and 1.91 Å; nearest metal In at 2.68 Å", "from_the_defect_Å": 3.06, "in_the_perfect_film": "O at 1.80, 1.86, 1.91 and 1.92 Å; nearest metal Ga at 2.93 Å", "moved_from_there_Å": 2.28, "s_electrons_gained_in_r²SCAN": 0.08, "in_the_perfect_film_in_r²SCAN": {"C_Q_MHz": -19.8, "η": 0.62}, "C_Q_MHz": {"r²SCAN": 16.5, "LAK": 17.0, "HSE06": 16.9}, "η": {"r²SCAN": 0.81, "LAK": 0.95, "HSE06": 0.87}}], "other_atoms_within_4_Å": {"columns": "the atom (and its neighbours), its distance from the defect in Å, C_Q in MHz in the perfect film in r²SCAN, the same here in r²SCAN, LAK and HSE06, and η here in r²SCAN", "rows": ["Zn 66 (3 O and 1 H, was 4 O) 1.75 20.0 23.3 23.6 23.7 0.40", "O 152 (Ga2Zn, was InGaZn) 2.12 4.62 4.77 4.47 5.04 0.69", "In 6 (5 O, was 6 O) 2.47 227 387 385 408 0.30", "O 104 (In2GaZn) 2.52 4.19 5.29 5.05 5.42 0.34", "O 74 (Ga3) 2.63 4.98 5.55 5.26 5.72 0.48", "O 128 (Ga2Zn, was Ga3Zn) 2.66 -3.02 4.19 3.85 4.38 0.45", "O 90 (InGaZn2) 2.88 2.60 2.38 2.27 2.45 0.39", "O 80 (InGa2) 2.89 5.06 4.84 4.62 5.02 0.17", "Ga 45 (4 O) 2.92 12.8 16.6 16.6 17.4 0.51", "O 142 (InGaZn) 2.95 5.35 5.24 4.86 5.45 0.33", "O 149 (InGa2) 2.96 5.80 5.61 5.33 5.78 0.35", "O 103 (In2Zn) 2.97 4.03 4.98 4.56 5.23 0.41", "O 134 (InGa2) 3.14 5.28 5.73 5.32 5.96 0.56", "O 148 (InGaZn) 3.18 5.46 5.33 5.00 5.56 0.47", "Ga 26 (4 O) 3.26 8.6 -8.3 -8.2 -8.5 0.97", "O 141 (In3Ga) 3.45 2.27 2.84 2.64 2.95 0.95", "Zn 57 (5 O) 3.48 -10.3 22.0 22.3 22.5 0.30", "Ga 28 (5 O) 3.64 -14.7 -6.2 -6.1 -6.2 0.41", "Ga 33 (4 O) 3.67 12.7 15.9 16.0 16.6 0.41", "Ga 37 (4 O) 3.91 -8.9 12.3 12.1 12.6 0.58", "In 20 (6 O) 3.98 173 166 164 176 0.88"]}, "run_times": ["r²SCAN ground state, with core levels and field gradients, in VASP, 2 runs (168 atoms): 633 to 675 s each on 16 vCPUs (AMD EPYC, Intel Xeon).", "LAK ground state, with core levels and field gradients, in VASP (168 atoms): 741 s on 16 vCPUs (Intel Xeon).", "HSE06 ground state, with core levels and field gradients, in VASP (168 atoms): 3,112 s on 16 vCPUs (Intel Xeon)."]}